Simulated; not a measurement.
{"property": "XPS core-level shifts at a defect", "host": "monoclinic ZrO₂", "formula": "ZrO2", "space_group": "P2_1/c", "defect": "Al on a site of Zr next to an interstitial F", "symbol": "Al_Zr–F_i(-2)", "charge": -2, "series": ["Core-level shifts of F in monoclinic ZrO₂", "Core-level shifts of Al in monoclinic ZrO₂", "Core-level shifts of the host's atoms around a guest on a site of Zr next to an interstitial F in monoclinic ZrO₂"], "method": "Every value is calculated by DFT, and not measured, in the plane-wave PAW program VASP 6.6.1. The cell has 144 sites, on a lattice from r²SCAN in our DFT code, with one mean-value k-point, a cutoff of 410 eV and the PAW files Al_GW, F, O and Zr_sv. The start is the lowest state of this charge in an earlier search of many sites, shapes and spins, in r²SCAN and HSE06. Its relaxation is in the meta-GGA r²SCAN, as a closed shell. That state's bonds, charges and core levels are used to choose at most three atoms, within 5.5 Å of the defect. On that structure, r²SCAN, the screened hybrid HSE06 and the GGA PBEsol give each one's binding energy as the difference of two total energies (ΔSCF), without and with a whole core hole. Its electron leaves the cell, the valence electrons relax, and the atoms and the other core electrons are held. The hole has no spin, and there is no spin–orbit coupling. Such an energy holds a constant of the PAW file, so only its shift is given, from a reference in the same supercell. Our own code aligns each cell with the perfect one by its far atoms' core levels, and takes out the potential of a charged defect's images, as Kumagai and Oba's point charges (Phys. Rev. B 89, 195205) in the crystal's calculated static permittivity. Bader charges are from critic2, with the smooth valence density summed in the whole density's basins, so they can differ from all-electron ones. The warm-ups start from neutral atoms' density, which in a charged cell draws a harmless warning from VASP's mixer (BRMIX).", "definitions": "A positive shift is to a higher binding energy. It's that between two peaks of one sample, with one Fermi level, in the limit of few defects. A defect that moves the Fermi level also moves all the peaks together, which isn't counted. A charged defect's own potential is counted, with no screening by free carriers or by a nearby defect of the other sign. The initial-state part is from the Kohn–Sham core level in the ground state, and the screening part is the rest, which is negative where the electrons screen the hole better than at the reference. The final state is the one that an SCF with a closed shell reached, and there are no satellites, widths or intensities. Few atoms lie beside a dilute defect, so a shift doesn't show that its peak could be seen. A small v is a vacancy.", "lab_check": "This method missed its lab check, whose mark was a mean miss of 25%. On 36 shifts of a host's atom with one or two known bonds changed, r²SCAN's mean miss was 0.63 eV, or 56% of the measured shifts' mean size (59% in HSE06 and 52% in PBEsol). Of the 34 that were measured at 0.3 eV or more, it gave 33 the right sign and 1 almost no shift, but it gave the smaller shift of Si–H in silicon the wrong sign. All are lines of O, C, Si, Ge or As, so no metal's line was checked, and none was measured at a lone defect in a bulk crystal. They are of the same bond at a surface, at an interface or in a film, where its strain, screening and charge differ. Our shift was too large in 13 of the 14 where our defect was charged (mostly O–H), and too small in 15 of the 22 where it was neutral. On 6 shifts between two forms of a guest, mostly in heavily doped or implanted samples, r²SCAN's mean miss was 2.55 eV (89%), with every sign right. Most of that miss is from two shifts in SiO₂ between forms of opposite charge, which it made about 2.5 times too large.", "known_error": "In our tests in r²SCAN, a cell about twice as large moved 35 shifts at 16 charged defects by a mean 0.02 eV (1.5% of their mean size) and at most 0.08, and 12 shifts at 6 neutral ones by a mean 0.04 eV (6%) and at most 0.15, at a deep defect in silicon. A cutoff of 600 eV with harder PAW files for the light elements moved 20 shifts by a mean 0.01 eV (0.7%). Like atoms' core levels in the perfect cells differ by up to 0.04 eV, and mostly by under 0.01, so a shift of under 0.1 eV means little. Searching 61 defects again, with three times the random moves, found a lower state at 7 of their 183 stable charges (4%).", "notes": ["In our tests on a few gas molecules, the frozen core of this PAW file for Al put two Al 2p shifts a mean 0.15 eV (12%) off all-electron ΔSCF's in PySCF."], "lines": [{"line": "F 1s", "atom": "F2", "which": "the defect's own F", "neighbours_in_r²SCAN": "3 Zr at 2.16 to 2.45 Å, 7 O at 2.39 to 2.77 Å and 1 Al at 2.74 Å", "Bader_charge_in_r²SCAN_e": -0.8, "against": "the line of F_O(+1) in the same crystal", "shift_eV": {"r²SCAN": -1.8, "HSE06": -1.88, "PBEsol": -1.7}, "agreement_between_methods": "The three methods agree on the sign. They span 0.18 eV, or 10% of their mean size.", "parts_in_r²SCAN_eV": {"initial_state": -1.65, "screening": -0.15}, "alignment_and_images_included_in_r²SCAN_eV": -0.5, "reference_sites_in_r²SCAN": [{"neighbours": "3 Zr at 2.17 to 2.30 Å and 6 O at 2.50 to 2.80 Å", "Bader_charge_e": -0.8}]}, {"line": "Al 2p", "atom": "Al3", "which": "the defect's own Al", "neighbours_in_r²SCAN": "5 O at 1.83 to 2.14 Å", "Bader_charge_in_r²SCAN_e": 2.5, "against": "the line of Al_Zr(-1) in the same crystal", "shift_eV": {"r²SCAN": -0.19, "HSE06": -0.17, "PBEsol": -0.16}, "agreement_between_methods": "The three methods agree on the sign. They span 0.03 eV, or 17% of their mean size.", "parts_in_r²SCAN_eV": {"initial_state": -0.24, "screening": 0.05}, "alignment_and_images_included_in_r²SCAN_eV": -0.09, "reference_sites_in_r²SCAN": [{"neighbours": "6 O at 1.86 to 2.14 Å", "Bader_charge_e": 2.52}]}, {"line": "O 1s", "atom": "O5", "which": "the O whose bonds the defect changes most, or one of several such, which is on or near a site of its own, 1.8 Å from the nearest part of the defect", "neighbours_in_r²SCAN": "1 Al at 1.83 Å, 2 Zr at 2.07 to 2.09 Å and 1 F at 2.39 Å", "Bader_charge_in_r²SCAN_e": -1.39, "against": "the line of O on the same kind of site in the perfect crystal", "shift_eV": {"r²SCAN": -0.33, "HSE06": -0.34, "PBEsol": -0.32}, "shift_from_the_mean_line_of_all_its_sites_eV": {"r²SCAN": -0.55, "HSE06": -0.59, "PBEsol": -0.54}, "agreement_between_methods": "The three methods agree on the sign. They span 0.02 eV, or 6% of their mean size.", "parts_in_r²SCAN_eV": {"initial_state": -0.59, "screening": 0.26}, "alignment_and_images_included_in_r²SCAN_eV": -0.33, "reference_sites_in_r²SCAN": [{"share": 0.5, "neighbours": "4 Zr at 2.15 to 2.27 Å", "Bader_charge_e": -1.36, "shift_from_the_mean_eV": 0.22}, {"is_this_atom's": true, "share": 0.5, "neighbours": "3 Zr at 2.05 to 2.16 Å", "Bader_charge_e": -1.3, "shift_from_the_mean_eV": -0.22}]}], "structure_in_r²SCAN": {"shape": "One O lies between the sites, with 3 Zr at 2.04 to 2.34 Å, 1 F at 2.42 Å and 3 O at 2.43 to 2.64 Å. One F lies between the sites, with 3 Zr at 2.16 to 2.45 Å, 7 O at 2.39 to 2.77 Å and 1 Al at 2.74 Å. One Al lies 0.32 Å from a 7-fold site of Zr, with 5 O at 1.83 to 2.14 Å. A 3-fold site of O is empty, 1.29 Å from the O, 1.28 Å from the F and 2.43 Å from the Al. The empty site of O is of kind 2 of 2, which has 3 Zr at 2.05 to 2.16 Å in the perfect crystal.", "largest_force_eV_per_Å": 0.02, "triplet_above_the_closed_shell_at_this_structure_and_k_point_eV": 4.12, "nearest_and_most_shifted_atoms": {"columns": "atom, x, y and z (Å from the defect's middle), Bader charge (e), and initial-state shift (eV; Al 2p, F 1s, O 1s and Zr 3d) from its own site in the perfect crystal, or for one of the defect's own atoms from its reference", "rows": ["O1 0.260 0.451 -1.537 -1.28 -1.08", "F2 -0.756 -1.017 0.095 -0.80 -1.65", "Al3 0.612 0.588 1.840 +2.50 -0.24", "Zr4 -1.542 0.961 -0.740 +2.66 -0.16", "O5 -0.527 -0.710 2.452 -1.39 -0.59", "O6 1.290 1.986 2.879 -1.46 -0.37", "O7 -0.841 1.547 1.149 -1.42 -0.36", "O8 1.835 -0.311 0.683 -1.47 -0.48", "Zr9 0.946 -1.497 -1.153 +2.66 -0.26", "O10 1.804 -0.464 3.272 -1.39 -0.54", "Zr11 1.363 0.600 -3.592 +2.65 -0.27", "O12 -3.046 -0.483 0.559 -1.33 -0.53", "O13 0.454 -1.212 -3.298 -1.28 -0.49", "O14 -0.604 -2.811 -1.558 -1.28 -0.38", "Zr15 -2.145 -1.886 1.910 +2.68 -0.05", "O16 -0.774 2.801 -1.324 -1.29 -0.48", "O17 1.814 2.341 0.252 -1.31 -0.70"]}, "references": {"Al_Zr(-1)": "One Al lies on a 7-fold site of Zr, with 6 O at 1.86 to 2.14 Å.", "F_O(+1)": "One F lies on a 3-fold site of O, with 3 Zr at 2.17 to 2.30 Å and 6 O at 2.50 to 2.80 Å. The site of O that holds F is of kind 2 of 2, which has 3 Zr at 2.05 to 2.16 Å in the perfect crystal."}, "primitive_cell_Å": ["5.1534 0.0000 -0.0098", "0.0000 5.2249 0.0000", "-0.8617 0.0000 5.2606"], "supercell_matrix": [[-1, -2, -1], [1, -2, 1], [-2, 1, 1]], "nearest_image_Å": 12.5}, "run_times": ["r²SCAN relaxation in VASP, with core levels and a triplet's single point, 3 runs (144 to 145 atoms): 822 to 1,198 s each on 16 vCPUs (AMD EPYC, Intel Xeon).", "r²SCAN relaxation of the perfect cell in VASP, with core levels and Bader charges (144 atoms): 405 s on 16 vCPUs (AMD EPYC).", "r²SCAN single point in VASP, and its Bader charges in critic2, 4 runs (144 to 145 atoms): 170 to 312 s each on 16 vCPUs (AMD EPYC, Intel Xeon).", "r²SCAN single points without a core hole and with each, in VASP, from a semilocal warm-up, 4 runs (144 to 145 atoms): 260 to 598 s each on 16 vCPUs (AMD EPYC).", "HSE06 single point without a core hole, in VASP, from a semilocal warm-up, 4 runs (144 to 145 atoms): 855 to 1,397 s each on 16 vCPUs (AMD EPYC, Intel Xeon).", "HSE06 single point with a core hole, in VASP, from a semilocal warm-up, 7 runs (144 to 145 atoms): 826 to 1,293 s each on 16 vCPUs (AMD EPYC, Intel Xeon).", "PBEsol single points without a core hole and with each, in VASP, from a semilocal warm-up, 4 runs (144 to 145 atoms): 235 to 523 s each on 16 vCPUs (AMD EPYC).", "PBEsol single point without a core hole, in VASP, from a semilocal warm-up (144 atoms): 140 s on 16 vCPUs (AMD EPYC)."]}